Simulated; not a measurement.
{"formula": "MnGa2S4", "space_group": "Pm", "property": "electric field gradients and quadrupole couplings", "method": {"name": "r²SCAN", "program": "dft", "known_error": "In our tests on 74 crystals, none a known magnet or with a U, 83 quadrupole couplings lay typically 10% from the measured ones, but small ones can be far off, and in four salts with nearly degenerate d orbitals Fe's Mössbauer splittings were mostly 1.6 to 3 times too large."}, "notes": ["The gradients are for atoms at rest. Vzz is the tensor's principal value of largest size. A coupling is the size of eQVzz/h, for the isotope's tabulated quadrupole moment Q (Stone, IAEA, INDC(NDS)-0833, 2021). A site's number counts its element's sites in the structure's order.", "The gradients are those of the magnetic state, whose order, uneven filling of the orbitals or slight distortion can give a site a gradient or an asymmetry that the structure's symmetry forbids. Where it makes a site's atoms differ, the largest is given. An NQR line leaves out the hyperfine field of that order, which would split it.", "The remaining notes are on the crystal's structure and ground state.", "r²SCAN can choose the wrong magnetic order, or give one to a crystal that really has none."], "caution": "Some of these results are doubtful; see the notes after them.", "structure": {"cell": {"a": 6.178, "b": 3.668, "c": 6.749, "beta": 89.73}, "sites": [["Mn", "1a", 0, 0, 0], ["Ga", "1b", 0.0244, 0.5, 0.484], ["Ga", "1b", 0.4738, 0.5, 0.7949], ["S", "1a", 0.3898, 0, 0.9881], ["S", "1a", 0.8683, 0, 0.3342], ["S", "1b", 0.3813, 0.5, 0.4818], ["S", "1b", 0.8624, 0.5, 0.8045]], "relaxed_in": "r²SCAN", "starting_structure": "a calculated one from the Materials Project"}, "values": {"sites": {"Mn": {"Vzz_1e21_V_per_m2": 3.38, "asymmetry": 0.5, "isotope": "55Mn", "quadrupole_coupling_size_MHz": 27.0, "highest_NQR_line_MHz": 7.75}, "Ga1": {"Vzz_1e21_V_per_m2": 7.16, "asymmetry": 0.92, "Vzz_axis": "at 79° to its shortest bond (to S)", "isotope": "69Ga", "quadrupole_coupling_size_MHz": 29.6, "highest_NQR_line_MHz": 16.8}, "Ga2": {"Vzz_1e21_V_per_m2": 8.23, "asymmetry": 0.88, "Vzz_axis": "towards a neighbouring S", "isotope": "69Ga", "quadrupole_coupling_size_MHz": 34.0, "highest_NQR_line_MHz": 19.1}, "S1": {"Vzz_1e21_V_per_m2": -8.8, "asymmetry": 0.78, "isotope": "33S", "quadrupole_coupling_size_MHz": 14.8, "highest_NQR_line_MHz": 8.1}, "S2": {"Vzz_1e21_V_per_m2": -9.47, "asymmetry": 0.67, "isotope": "33S", "quadrupole_coupling_size_MHz": 15.9, "highest_NQR_line_MHz": 8.52}, "S3": {"Vzz_1e21_V_per_m2": -16.7, "asymmetry": 0.46, "isotope": "33S", "quadrupole_coupling_size_MHz": 28.0, "highest_NQR_line_MHz": 14.5}, "S4": {"Vzz_1e21_V_per_m2": -6.08, "asymmetry": 0.66, "isotope": "33S", "quadrupole_coupling_size_MHz": 10.2, "highest_NQR_line_MHz": 5.46}}}, "ground_state": {"method": "r²SCAN", "program": "dft", "energy_above_hull_meV_per_atom": 50, "magnetic_order": "antiferromagnetic"}, "notes_on_the_results": {"notes": ["By Löwdin's projections, Ga1's p orbital along the axis of Vzz holds 0.53 electrons, and the two across it 0.57 each on average; Ga2's p orbital along the axis of Vzz holds 0.52 electrons, and the two across it 0.57 each on average. These counts move charge from anions to cations, so they compare only between sites with like neighbours, and to about 0.03 electron. In our tests an imbalance of under 0.2 electron followed the gradient poorly.", "Where the asymmetry is near 1, Vzz's sign and axis say little.", "The remaining notes are on the crystal's structure and ground state.", "The crystal lies 50 meV per atom above another structure of this formula, one from the Materials Project in space group I-4.", "Without a U, the gap in r²SCAN of a compound with moments on an open d shell can be several times too narrow."]}, "run_times": {"this_property": ["r²SCAN single point with electric field gradients (14 atoms, 128 k-points, spin-polarised): 32 s on 16 vCPUs (Intel Xeon).", "r²SCAN single point (14 atoms, 128 k-points, spin-polarised): 27 s on 16 vCPUs (Intel Xeon).", "Together these used 16 vCPU-minutes."]}}